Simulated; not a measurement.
{"formula": "CoAu2Sn4", "space_group": "C2/m", "property": "plasma frequency and Fermi velocity", "method": {"name": "r²SCAN", "program": "The DFT code and BoltzTraP2 26.3.1", "known_error": "In our tests on 28 metals, its plasma frequencies missed the measured ones by 13% in the median and were mostly too high, most of all in the magnets Fe and FeSn, at 1.7 and 2.6 times the measured."}, "notes": ["BoltzTraP2 interpolated the bands from 1024 irreducible k-points. The sums over the Fermi surface are at 300 K, without spin–orbit coupling. The plasma frequency is Drude's, unscreened. All electrons are taken to have one mean free path λ, which isn't calculated. Correlations that make electrons heavier are left out.", "These are the figures of the magnetic order that is given, and can change much with that order.", "The remaining notes are on the crystal's structure and ground state.", "r²SCAN puts the magnetic metals Cr, Fe and Co too low in energy beside many of their compounds, so one that has been made can seem unstable, most of all where that element is among its competing phases. r²SCAN puts grey tin, the reference for Sn, about 0.1 eV per atom too far below white tin, the metal (against the real difference in Mehl et al., arXiv:2010.07168). So a metal's formation energy can be about 0.1 eV too high for each Sn atom, as our fit to measured intermetallics also finds, with a wide scatter. That changes its energy above the hull only where elemental Sn is a competing phase.", "r²SCAN can give a metal moments that are too large, or that the real one lacks, and can choose the wrong order."], "structure": {"cell": {"a": 12.861, "b": 4.123, "c": 6.731, "beta": 121.55}, "sites": [["Co", "2a", 0, 0, 0], ["Au", "4i", 0.2542, 0, 0.2574], ["Sn", "4i", 0.1036, 0, 0.448], ["Sn", "4i", 0.3923, 0, 0.0516]], "relaxed_in": "r²SCAN", "starting_structure": "a calculated one from the Alexandria database"}, "values": {"plasma_frequency_eV": 5.12, "rms_fermi_velocity_1e5_m_per_s": 7.23, "resistivity_times_mean_free_path_1e-16_ohm_m2": 15.2, "lowest_plasma_frequency_eV": 4.11, "highest_plasma_frequency_eV": 6.34, "resistivity_times_mean_free_path_along_best_axis_1e-16_ohm_m2": 10.4, "resistivity_times_mean_free_path_along_worst_axis_1e-16_ohm_m2": 23.6, "spin_polarisation_of_current_percent": 32}, "ground_state": {"method": "r²SCAN", "program": "dft", "energy_above_hull_meV_per_atom": 27, "magnetic_order": "ferromagnetic"}, "notes_on_the_results": {"notes": ["The plasma frequency is 6.34 eV along b, 4.64 at 6° from c and 4.11 at 6° from the normal to the bc plane, with a root mean square of 5.12.", "The resistivity times λ is 10.4 × 10⁻¹⁶ Ω m² along b, 17.1 at 9° from c and 23.6 at 9° from the normal to the bc plane, with a harmonic mean of 15.2.", "The mean plasma frequency is 4.16 eV for the majority spin and 2.98 eV for the minority spin, which add in squares. In these sums the two spins have 0.18 and 0.24 states per eV and atom, with root-mean-square velocities of 9.03 and 5.55 × 10⁵ m/s. With one relaxation time, the current's spin polarisation is 32%, in favour of the majority spin."]}, "run_times": {"this_property": ["r²SCAN single point with band energies, 6 runs (7 atoms, 640 k-points, spin-polarised): from 23 s (bands at 153 k-points) to 40 s (bands at 320 k-points) on 16 vCPUs (AMD EPYC), summing to 3.4 min.", "BoltzTraP2, band interpolation and Boltzmann transport, 3 runs (7 atoms, 12 bands): from 16 s (153 irreducible k-points) to 24 s (1,024 irreducible k-points) on 4 vCPUs (AMD EPYC), summing to 58 s.", "Together these used 59 vCPU-minutes."]}}